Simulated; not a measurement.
{"formula": "TmAgP2Se6", "space_group": "P-31c", "property": "large polarons", "method": {"name": "r²SCAN+rVV10, by Fröhlich's model and Feynman's solution of it, from the band masses, the Born charges and the vibrations at Γ, with the response to a field in r²SCAN", "program": "our DFT code", "known_error": "In our tests on six simple semiconductors and halides, the electrons' coupling lay within 20% of the value that follows from measurements in five (listed by Devreese, arXiv:cond-mat/0004497) and was half of it in CuCl (whose measured phonon we took from memory), and holes, edges of d or f bands and compounds of Pb, Bi or Po weren't tested; none of those tests used our PAW files with 4f in the core."}, "notes": ["Spin–orbit coupling is left out. Where an edge is made of the levels of Se, other than s levels, it can change that carrier's mass severalfold, and the other values change with the mass.", "With 4f held in the core, the band edges are those of the other electrons, and the real crystal may have a 4f level between them.", "Masses are in electron masses, at the polar phonons' energy from each band edge, and α is the Fröhlich coupling. The model leaves out short-range forces, which can trap a carrier whatever its α.", "Here k is in the reciprocal vectors of the cell that is given.", "The remaining notes are on the crystal's structure and ground state.", "Tm is calculated as trivalent, with its 4f electrons held in the core, so their moment and levels are left out. Its PAW file is pslibrary's, regenerated with an added f projector that was set by agreement with VASP.", "Tm's empty 4f level may really lie below the conduction band, and narrow the gap.", "r²SCAN+rVV10 puts Cu's and Ag's filled d levels too high, so such a compound's gap is typically 0.6 to 1.1 eV too narrow, and can close."], "caution": "Some of these results are doubtful; see the notes after them.", "values": {"electron_frohlich_coupling": null, "electron_polaron_binding_meV": null, "electron_polaron_mass_m_e": null, "hole_frohlich_coupling": null, "hole_polaron_binding_meV": null, "hole_polaron_mass_m_e": null, "mean_longitudinal_polar_phonon_meV": null}, "structure": {"cell": {"a": 6.555, "c": 13.473}, "sites": [["Ag", "2c", "1/3", "2/3", 0.25], ["Tm", "2a", 0, 0, 0.25], ["P", "4f", "1/3", "2/3", 0.6663], ["Se", "12i", 0.02, 0.3423, 0.6177]], "relaxed_in": "r²SCAN+rVV10", "starting_structure": "a calculated one from the Materials Project"}, "ground_state": {"method": "r²SCAN+rVV10", "program": "our DFT code", "energy_above_hull_meV_per_atom": 0, "magnetic_order_without_4f_moments": "none"}, "notes_on_the_results": {"notes": ["A polar vibration is so soft that the coupling depends on small errors in the forces. The lowest polar one lies at 22 cm⁻¹, and its kinetic energy is 52% Ag, 31% Se and 16% Tm. Adding (2.5 meV)² to the square of each vibration's energy changes the coupling by more than our limit of 8%.", "ε∞ is 6.93 and ε₀ is 11.2, and 1/ε∞ − 1/ε₀, as a mean over directions, is 0.0521. The longitudinal polar modes that screen most lie between 4 and 56 meV. One mean stands for them only roughly. Of all this, only ε∞ counts as a value.", "Electrons, at a point near k = (0.62, −0.29, 0.11): the conductivity mass is 1.5, and α uses ⟨√m⟩² = 1.8. Summed over the polar modes, α is 2.42, and with a mean phonon of 14 meV the length √(ħ/2mω) is 12.3 Å. The polaron is bound by 34.0 meV, and its mass is 2.8. With the band's anisotropy, the coupling is taken to add to the polaron's mass as α = 2.93 would in a round band. None of these numbers for the electrons counts as a value, since they rest on that soft vibration.", "Holes, at a point near k = (0.21, 0.17, 0.12): the conductivity mass is 1.2, and α uses ⟨√m⟩² = 1.3. Summed over the polar modes, α is 2.04, and with a mean phonon of 14 meV the length √(ħ/2mω) is 14.8 Å. The polaron is bound by 28.7 meV, and its mass is 1.9. None of these numbers for the holes counts as a value, since they rest on that soft vibration."]}, "run_times": {"this_property": ["Our DFT code, r²SCAN+rVV10 finite-difference Γ-point phonons with their ground state (20 atoms, 32 k-points): 7.3 min on 16 vCPUs (AMD EPYC).", "Our DFT code, r²SCAN DFPT permittivity and Born charges with their ground state (20 atoms, 32 k-points, 256-point k-mesh for the field's response in a reduced basis): 8.0 min on 16 vCPUs (AMD EPYC).", "Our DFT code, r²SCAN+rVV10 single point with band energies, 2 runs (20 atoms, 32 k-points, bands at 393 k-points): 62 to 70 s each on 16 vCPUs (AMD EPYC).", "Our DFT code, r²SCAN+rVV10 single point with band energies, 2 runs (20 atoms, 32 k-points, bands at 1 k-point): 14 to 15 s each on 4 vCPUs (AMD EPYC).", "Together these used 4.7 vCPU-hours."]}}